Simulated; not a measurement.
{"formula": "Ca2SnO4", "space_group": "Cmce", "property": "elastic stiffness", "method": {"name": "r²SCAN, from the stresses under small strains with the atoms relaxed, at 0 K", "program": "dft", "known_error": "In our tests of r²SCAN on semiconductors and insulators without moments, the bulk modulus was typically 6% from the measured one (167 crystals), and the shear modulus 4%, mostly too high (57)."}, "notes": ["The values leave out spin–orbit coupling.", "The remaining notes are on the crystal's structure and ground state.", "The gap in r²SCAN is typically 20 to 30% too narrow, by our tests."], "caution": "Some of these results are doubtful; see the notes after them.", "structure": {"cell": {"a": 5.608, "b": 11.781, "c": 5.741}, "sites": [["Ca", "8f", 0, 0.1518, 0.4886], ["Sn", "4a", 0, 0, 0], ["O", "8e", 0.25, 0.4616, 0.25], ["O", "8f", 0, 0.1674, 0.0916]], "relaxed_in": "r²SCAN", "starting_structure": "a guess, made by putting other elements into another crystal's structure, and relaxing or resizing it with learned potentials"}, "values": {"bulk_modulus_GPa": null, "shear_modulus_GPa": null, "young_modulus_GPa": null, "poisson_ratio": null, "elastically_stable": null, "elastic_constants_GPa": null, "density_g_per_cm3": 4.6}, "ground_state": {"method": "r²SCAN", "program": "dft", "energy_above_hull_meV_per_atom": 79, "magnetic_order": "none"}, "notes_on_the_results": {"notes": ["A strain of about 1% moves atoms by up to 0.39 Å, and that cell ends about 21 meV per atom below the relaxed crystal. So the crystal is unstable, or only a small barrier keeps it from a lower structure, and there are no reliable elastic constants. Atoms of the site O1, counting that element's sites in the structure's order, move furthest, one of them roughly along [101], under the strain ε₃ = +1%, ε₆ = −1.5% (x along a and y in the plane of a and b).", "A linear fit to the stresses all the same gives, in GPa, C₁₁ = 188, C₁₂ = 80.2, C₁₃ = 94.9, C₂₂ = 207, C₂₃ = 107, C₃₃ = 206, C₄₄ = 66.6, C₅₅ = 59.6, C₆₆ = −51.4 (atoms relaxed under strains of about 1%, x along a and y in the plane of a and b). By those the crystal would be mechanically unstable, but such a fit can't show that it is. These numbers may be far off, and don't count as results.", "That fit includes the lower structure's stress, so its numbers aren't this crystal's.", "The remaining notes are on the crystal's structure and ground state.", "The crystal lies 79 meV per atom above another structure of this formula, a measured one (COD 1529022) in space group Pbam."]}, "run_times": {"this_property": ["r²SCAN relaxation in a fixed cell for the elastic constants, 6 runs (14 atoms, 96 k-points): from 9 s (4 steps) to 30 s (7 steps) on 16 vCPUs (AMD EPYC), summing to 96 s."]}}